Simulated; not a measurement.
{"formula": "LaYbS3", "space_group": "Pnma", "property": "orbital make-up of the electronic states", "method": {"name": "r²SCAN, with Löwdin's projections of the states", "program": "our DFT code", "known_error": "In our tests on 61 crystals, our DFT code and VASP agreed within 0.05 eV on a centre and 1 point on a share nine times in ten, but another choice of orbitals often changes a share by 10 to 60% of itself, and typically moves a centre by 0.1 eV, or by 0.3 for an early metal's d and 0.7 for a metal's p."}, "notes": ["Our DFT code projects the states on free atoms' orbitals, made orthogonal by Löwdin's method, and our own script averages over energy, so counts and shares are approximate.", "A shell's centre is the mean energy of the middle 80% of its filled states, over all its element's atoms, and its marks are the means around their 10% and 90% points. Its count includes its share of the bonds, so a formally empty shell has one too.", "The shares of the highest filled and the lowest empty state are means over any states that are degenerate with them. Those within 0.3 eV can differ, since a flatter band nearby can outweigh that state.", "The rest of the states lies in shells that aren't named, such as most elements' outer s, or in no orbital, as between the atoms. Most metals' empty p shells aren't projected on, so their neighbours' counts and shares take in part of that weight.", "The d shells of La and Yb are wide enough to take in part of the neighbours' states, so their weight in the filled states can be too high.", "The f shell of La is empty in the free atom, so its count is mixed in from other states, and its weight in the filled states depends much on the projection.", "These states are calculated without spin–orbit coupling, which would split Yb 4f, and could mix or swap the make-up of the band edges.", "The remaining notes are on the crystal's structure and ground state.", "r²SCAN binds trivalent Yb too weakly, by about 0.6 eV for each Yb atom beyond its usual error, and divalent YbCl₂ by 0.4, in our tests against measurement. It also puts Yb's filled 4f levels too high, which narrows the gap of a compound of divalent Yb or closes it.", "The ground state's band edges weren't searched for again with spin–orbit coupling, so its gap with that may be too wide. The ground state's two gaps alone don't show whether spin–orbit coupling has inverted the bands.", "Beside the open 4f shell of trivalent Ce, Eu or Yb, the gap in r²SCAN usually opens at the 4f levels, and was 4 to 8 times too narrow in our tests on five oxides.", "r²SCAN can choose the wrong magnetic order, or give one to a crystal that really has none."], "caution": "The crystal's structure or ground state is in some doubt; see the notes after the results.", "values": {"filled_shells": {"La 5d": {"electrons_per_atom": 1.6, "centre_eV": null, "lower_mark_eV": null, "upper_mark_eV": -1.0}, "La 4f": {"electrons_per_atom": 0.2, "centre_eV": -1.36, "lower_mark_eV": -4.5, "upper_mark_eV": -0.5}, "Yb 5d": {"electrons_per_atom": 2.0, "centre_eV": null, "lower_mark_eV": null, "upper_mark_eV": -1.2}, "Yb 4f": {"electrons_per_atom": 13.2, "centre_eV": -1.7, "lower_mark_eV": -2.5, "upper_mark_eV": -0.9}, "S 3p": {"electrons_per_atom": 4.7, "centre_eV": -1.82, "lower_mark_eV": -3.2, "upper_mark_eV": -0.6}}, "shares_within_0.3_eV_of_the_valence_band_top_percent": {"S 3p": 66, "Yb 4f": 26, "Yb 5d": 2, "La 4f": 2, "La 5d": 2, "the rest": 2}, "shares_within_0.3_eV_of_the_conduction_band_bottom_percent": {"Yb 4f": 74, "S 3p": 22, "La 5d": 1, "Yb 5d": 1, "La 4f": 1, "the rest": 1}, "shares_of_the_highest_filled_state_percent": {"S 3p": 81, "Yb 4f": 13, "Yb 5d": 2, "La 5d": 1, "La 4f": 1, "the rest": 1}, "shares_of_the_lowest_empty_state_percent": {"Yb 4f": 81, "S 3p": 15, "La 5d": 1, "Yb 5d": 1, "the rest": 1}}, "structure": {"cell": {"a": 7.418, "b": 9.958, "c": 6.665}, "sites": [["La", "4c", 0.0939, 0.25, 0.463], ["Yb", "4a", 0, 0, 0], ["S", "4c", 0.4531, 0.25, 0.6326], ["S", "8d", 0.1873, 0.5678, 0.6766]], "relaxed_in": "r²SCAN", "starting_structure": "a calculated one from the Materials Project"}, "ground_state": {"method": "r²SCAN", "program": "our DFT code", "energy_above_hull_meV_per_atom": 67, "magnetic_order": "antiferromagnetic", "kind_of_order_is_decided_in_this_method": false}, "notes_on_the_results": {"notes": ["Part of La 5d lies far down, among the s bands, which pull its lower mark down to −10.8 eV, and can pull its centre too, which comes out at −2.95 eV, so neither is given as a value.", "Part of Yb 5d lies far down, among the s bands, which pull its lower mark down to −12.0 eV, and can pull its centre too, which comes out at −4.60 eV, so neither is given as a value.", "Energies are from the valence-band top, and states are counted down to −12 eV, or −17 for La 5d, Yb 5d and S 3p. A shell may have gaps between its marks, so its centre is a mean and needn't be a level. Weight in a distant band can pull a mark far out, and the centre too.", "The remaining notes are on the crystal's structure and ground state.", "The crystal's relaxation began in space group Pna2_1 with 20 atoms in the primitive cell, and ended within 0.03 Å of the higher symmetry of space group Pnma.", "Another structure of this formula, a measured one (COD 1532896) in space group Cmcm, lies 15 meV per atom below the crystal.", "The magnetic order is undecided, since the lowest states are too close to rank with confidence."]}, "run_times": {"this_property": ["Our DFT code, r²SCAN single point with density of states (40 atoms, 72 k-points, 216-point k-mesh for the density of states, spin-polarised): 25 min on 16 vCPUs (AMD EPYC)."]}}